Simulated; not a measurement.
{"formula": "Pb3SnTe4", "space_group": "Pmn2_1", "property": "dielectric response", "method": {"name": "r²SCAN perturbation theory for the field, and r²SCAN+rVV10 finite displacements for the vibrations, at 0 K", "program": "dft", "known_error": "In our tests of r²SCAN on salts of Pb or Bi, without spin–orbit coupling, the electronic permittivity was typically 26% too low where it was over 10 (6 crystals)."}, "notes": ["r²SCAN can greatly overstate the polar distortion of a salt of Pb or Bi, and the frequencies and the static permittivity may then be well off.", "The indices and the reflectance, at normal incidence, hold well below the gap and above the vibrations, and the polarisability is by Clausius and Mossotti's relation. A single permittivity is a mean over directions, and the single index and the reflectance follow from the mean electronic permittivity. The principal indices are listed lowest first, and the birefringence is their spread.", "Tensors have x along a and y in the plane of a and b, and a Born tensor is that of the atom at its site's listed position, with a row for each direction of the field. An element's sites are numbered in the structure's order.", "The listed frequencies are harmonic, at Γ and transverse, with each degenerate set given once, and a negative one is imaginary. Stability away from Γ wasn't calculated.", "The remaining notes are on the crystal's structure and ground state.", "The ground state's two gaps alone don't show whether spin–orbit coupling has inverted the bands.", "Without spin–orbit coupling, the gap in r²SCAN+rVV10 of a compound of Pb, Bi or Po can be far wider than the real one, as it is in PbTe and Bi₂Te₃.", "With spin–orbit coupling a gap in r²SCAN+rVV10 is usually too narrow, unless the bands are inverted, so it needn't be nearer the real one than the gap without."], "caution": "Some of these results are doubtful; see the notes after them.", "values": {"static_permittivity": null, "electronic_permittivity": 14.5, "ionic_permittivity": null, "refractive_index": 3.8, "principal_refractive_indices": [3.093, 3.617, 4.555], "birefringence": 1.462, "reflectance_below_the_gap": 0.341, "electronic_polarisability_Å3_per_formula_unit": 61.9, "static_permittivity_tensor": null, "electronic_permittivity_tensor": [[9.57, 0, 0], [0, 13.1, 0], [0, 0, 20.7]], "born_charges_e": [{"site": "Pb1", "mean": 3.63, "tensor": [[2.04, 0, 0], [0, 3.39, 0.15], [0, 0.27, 5.46]]}, {"site": "Pb2", "mean": 3.49, "tensor": [[2.38, -0.41, 0], [-0.63, 2.68, -0.14], [0.05, -0.41, 5.41]]}, {"site": "Sn", "mean": 2.87, "tensor": [[2.08, 0, 0], [0, 1.43, 0.49], [0, 0.69, 5.1]]}, {"site": "Te1", "mean": -3.0, "tensor": [[-2.4, 0, 0], [0, -1.28, -0.08], [0, -0.11, -5.31]]}, {"site": "Te2", "mean": -3.82, "tensor": [[-2.22, 0, 0], [0, -3.89, -0.21], [0, -0.07, -5.35]]}, {"site": "Te3", "mean": -3.33, "tensor": [[-2.13, 0.27, 0.09], [0.02, -2.51, -0.09], [0.15, -0.17, -5.35]]}], "infrared_active_frequencies_cm-1": [-16, 13, 18, 27, 31, 32, 32, 32, 35, 42, 45, 52, 54, 54, 60, 64, 66, 73, 74, 75, 77, 79, 85, 87, 99, 99, 100, 110, 112, 114, 115, 117, 124, 137, 137], "permittivity_that_each_adds": null, "other_optical_frequencies_cm-1": [-18, 18, 30, 35, 50, 69, 76, 102, 115, 130], "highest_polar_longitudinal_frequency_cm-1": 144}, "measured": ["Measured on Sn0.25Pb0.75Te (alloy, Fm-3m): electronic permittivity 38 (film, 300 K, infrared reflectivity).", "Measured on Sn0.25Pb0.75Te (alloy, Fm-3m): highest zone-centre phonon 35.7 cm⁻¹ (film, 300 K, infrared reflectivity)."], "structure": {"cell": {"a": 8.939, "b": 10.896, "c": 6.515}, "sites": [["Pb", "2a", 0, 0.1804, 0], ["Pb", "4b", 0.2262, 0.6602, 0.0023], ["Sn", "2a", 0, 0.8448, 0.514], ["Te", "2a", 0, 0.1789, 0.4941], ["Te", "2a", 0, 0.8781, 0.9784], ["Te", "4b", 0.2256, 0.6465, 0.493]], "relaxed_in": "r²SCAN+rVV10", "starting_structure": "a calculated one from the Alexandria database"}, "ground_state": {"method": "r²SCAN+rVV10", "program": "dft", "energy_above_hull_meV_per_atom": 155, "magnetic_order": "none"}, "notes_on_the_results": {"notes": ["The least direct gap is only 0.98 eV in r²SCAN+rVV10, whose gaps are usually too narrow, and spin–orbit coupling is left out, so the electronic permittivity and the figures that follow from it may be far off.", "The static permittivity is too unsure to count as a result. A polar vibration, at 16i cm⁻¹, is too near zero to tell whether the crystal would distort, since for such a vibration a real frequency under 20 cm⁻¹ can't be told from an imaginary one. From the electrons and the real vibrations alone, the static permittivity would be 13.6 along a, 18.9 along b and 127 along c, with a mean of 53.1.", "The lowest optical vibration's kinetic energy is 48% Te and 45% Pb, and the highest one's 52% Te and 43% Sn.", "By site, the lowest vibration's kinetic energy is 28% Te3, 25% Pb2, 20% Pb1 and 11% Te1.", "Spin–orbit coupling may invert the bands, and these values, which leave it out, could then be far off.", "The remaining notes are on the crystal's structure and ground state.", "Another structure of this formula, one from the Materials Project in space group P4/mmm, lies 151 meV per atom below the crystal."]}, "run_times": {"this_property": ["r²SCAN+rVV10 finite-difference Γ-point phonons with their ground state, 2 runs (16 atoms): 4.1 min (54 k-points) and 24 min (144 k-points) on 16 vCPUs.", "r²SCAN DFPT permittivity and Born charges with their ground state (16 atoms, 54 k-points, 250-point k-mesh for the density and further k-points of its own for the field's response): 11 min on 16 vCPUs (AMD EPYC).", "Together these used 10 vCPU-hours."]}}